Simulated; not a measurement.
{"formula": "MnTa2F12", "space_group": "P-1", "property": "magnetocrystalline anisotropy and orbital moments", "method": {"name": "r²SCAN with spin–orbit coupling, in the projected form, by second variation", "program": "dft", "known_error": "On insulators with first-row d³ or high-spin d⁵ ions in our tests, it missed the measured anisotropy by up to 0.35 meV per magnetic atom. On eight of those in the DFT code, second variation missed by up to 0.13 meV, which was half of that crystal's measured value, and gave the wrong sign for one with a tiny anisotropy. r²SCAN has no unique form for spins that can tilt. On 60 random magnets with small cells, in the DFT code but with older PAW data and coarser k-meshes, the spin–orbit part in its multicollinear form, which we trust less, differed from the projected form's by a median of 21%, and had the other sign for 6. In the projected form, second variation came within 10% of self-consistent runs for 56 of the 58 of those that had both."}, "notes": ["These values belong to the calculated collinear order, which may well not be the real one, and another order would have others.", "With so heavy an element, second variation can be a third off a self-consistent result.", "The anisotropy is for 0 K, and includes the dipolar energy.", "The remaining notes are on the crystal's structure and ground state.", "In our tests on five chlorides and bromides, the gap in r²SCAN with a U was up to 1.5 eV too narrow. We have tested no fluoride, whose gap may be several eV too narrow.", "With spin–orbit coupling a gap in r²SCAN+U+rVV10 is usually too narrow, so it needn't be nearer the real one than the gap without.", "r²SCAN+U+rVV10 can choose the wrong magnetic order, or give one to a crystal that really has none."], "caution": "Some of these results are doubtful; see the notes after them.", "values": {"anisotropy_constant_MJ_per_m3": 0.02, "anisotropy_energy_meV_per_magnetic_atom": 0.026, "easy_axis": "[1 −0.05 −0.39]", "hard_axis": "[−0.53 1 −0.24]", "direction_is_clear_of_the_known_error": false, "spin_magnetisation_T": 0.29}, "structure": {"cell": {"a": 4.993, "b": 5.465, "c": 8.732, "alpha": 74.54, "beta": 90.04, "gamma": 63.54}, "sites": [["Mn", "1a", 0, 0, 0], ["Ta", "2i", 0.2586, 0.5183, 0.7255], ["F", "2i", 0.0293, 0.2617, 0.4534], ["F", "2i", 0.0031, 0.7339, 0.8635], ["F", "2i", 0.0648, 0.2718, 0.7965], ["F", "2i", 0.466, 0.7351, 0.0704], ["F", "2i", 0.4478, 0.7472, 0.7086], ["F", "2i", 0.4662, 0.7323, 0.3723]], "relaxed_in": "r²SCAN+U+rVV10 (U = 1.7 eV on Mn)", "starting_structure": "a guess, made by putting other elements into another crystal's structure, and relaxing or resizing it with learned potentials"}, "ground_state": {"method": "r²SCAN+U+rVV10", "program": "dft", "energy_above_hull_meV_per_atom": 0, "magnetic_order": "ferromagnetic", "kind_of_order_is_decided_in_this_method": false}, "notes_on_the_results": {"notes": ["Spin–orbit coupling is added to the collinear state by second variation. In r²SCAN the spin moments within atomic spheres are Mn 4.25 μB. This calculation leaves out the U, so its moments and gap differ from the ground state's. Without spin–orbit coupling, and on a rough k-mesh, the gap is about 3.6 eV.", "The easiest direction comes out as [1 −0.05 −0.39]. Spins along [1 0.28 0.85] cost 0.0260 meV per magnetic atom more, and along [−0.53 1 −0.24], the hardest, 0.0409. The barrier between the first two is K = 0.0205 MJ/m³. K is less than semilocal functionals usually miss by in an insulator, so which direction is easier isn't settled.", "In meV per magnetic atom, the energy along [1 0.28 0.85] less that along [1 −0.05 −0.39] is made of +0.0181 from spin–orbit coupling in second variation and +0.0079 from the dipolar fields between the atoms (without a sample's shape). Half the change in each element's spin–orbit energy is Mn +0.0074, Ta +0.0108, F −0.0001. That splits what two elements cause together equally between them, and would add up to the first part if second order were exact.", "Orbital moments projected on orthogonalised (Löwdin) atomic orbitals are all under 0.002 μB.", "The anisotropy field 2|K|/M would be 0.180 T and the hardness 0.56, but no field, magnetic hardness or energy product is given as a value, since K's sign isn't settled.", "The dipolar part is summed over the spin density of the run without spin–orbit coupling. It leaves out each atom's field on itself, taking an atom to be all the points that lie nearest to it. With touching spheres as the atoms, it would be +0.0091 meV per magnetic atom, in place of +0.0079.", "In its projected form, r²SCAN sees the spin density only along the direction that is being tested, so a tilt of the spins away from that direction has no exchange field.", "The finest k-mesh has 480 points, with a smearing of 0.05 eV. The directions are compared by their free energies at that smearing. The PAW data and the cutoff, of 627 eV, are the defaults of the DFT code.", "The remaining notes are on the crystal's structure and ground state.", "The magnetic order is undecided, since the lowest states are too close to rank with confidence."]}, "run_times": {"this_property": ["r²SCAN single point (15 atoms, 60 k-points, spin-polarised): 18 s on 4 vCPUs (Intel Xeon).", "NumPy and SciPy, dipolar sum over the spin density: 8 s on 4 vCPUs (Intel Xeon).", "r²SCAN single point with force-theorem magnetic anisotropy, continued from the converged state (15 atoms, 60 k-points, 480-point k-mesh for the non-self-consistent bands, spin-polarised): 3.2 min on 4 vCPUs (Intel Xeon).", "Together these used 15 vCPU-minutes."]}}